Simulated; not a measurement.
{"conductor": "Ru (hcp)", "grain_boundary": "asymmetric 86° boundary (8 -9 1 5)/(4 -3 -1 -15)", "guest": "C", "series": ["One C atom in each repeat of the asymmetric 86° boundary (8 -9 1 5)/(4 -3 -1 -15) of Ru (hcp)"], "method_of_the_energies": "Plane-wave PAW DFT in our DFT code, at 0 K, without vibrations or spin–orbit coupling. The periodic cell has 234 atoms, and two boundaries about 15 Å apart, which an inversion makes alike. r²SCAN relaxed its atoms (to 0.015 eV/Å, on a coarser mesh, and without the program's test for saddles) and its third vector. The energies are single points on a mesh of 20 k-points in the whole zone, in a single layer along the normal, with a Gaussian smearing of 0.15 eV extrapolated to none, and with the search for lower electronic states on. Those in PBEsol and RPBE are on r²SCAN's structures, scaled evenly to each method's own bulk volume. The plane waves fade out smoothly around 540 eV in r²SCAN, 510 eV in PBEsol and 510 eV in RPBE. The segregation energy is the cost of moving the guest to the boundary from the perfect crystal, so a negative one favours the boundary. In the perfect crystal the guest has the lowest of 3 forms that r²SCAN relaxed, in holes that a learned potential proposed or in an atom's place. That cell is fixed, and has 144 sites and 66 k-points. Any of the host's atoms that are gained or lost count at the bulk's energy. The clean boundary has the same cutoffs and k-points.", "method_of_the_resistance": "Landauer transmission at zero bias between two semi-infinite perfect crystals, from plane-wave PAW DFT in our DFT code, in r²SCAN, PBEsol and LAK (the meta-GGA of Lebeda, Aschebrock and Kümmel), all on one structure. The junction's potential comes from a slab of 350 atoms, with about 15 Å or more of each crystal, k-points that span 38 Å or more, a Gaussian smearing of 0.1 eV and no search for lower electronic states. Each crystal's potential comes from a bulk run of its own. The plane waves fade out smoothly around 540 eV in r²SCAN, 510 eV in PBEsol and 570 eV in LAK. The conductance per area, G, is averaged over the electrons' energies at 300 K, with the atoms at rest, and is summed over 52 inequivalent k-points in r²SCAN, on a fixed mesh of 10×10. With G₁ and G₂ the perfect crystals' ballistic conductances, the specific resistance is 1/G − (1/G₁ + 1/G₂)/2, a formula that takes the arriving electrons' directions to be randomised. 1 fΩ m² is 10⁻¹⁵ Ω m². The junction is one boundary of the periodic cell, cut midway to the next on each side, and not relaxed again. The program's second, refined self-consistent run was left out.", "structure_found_by": "The clean boundary is the lowest that r²SCAN relaxed after a search on learned potentials. The learned potential PET-MAD relaxed one C atom in each of 161 of the boundary's holes, which gave 84 unlike sites that lie within 4 Å of its plane and beside a disturbed atom. This series takes that potential's three lowest, and others spread evenly over its ranks. This one was number 53 from the lowest, and r²SCAN relaxed it, with no annealing. The guests repeat with the cell.", "tests": "For three lone O and C atoms at such boundaries in Ru and Cu, finer meshes at the boundary changed the segregation energy by at most 0.025 eV (2.5%). A finer sum over k-points, with 15 Å of each crystal in place of 11, changed the added resistance by at most 3% of itself. Thicker grains weren't tested with a guest. Without one, grains about 1.7 times as thick changed the resistance by 7% in MoSi2, by 4% in Cu and by under 2% in seven other conductors. On 15 ordered grain boundaries in 11 conductors, 25 Å of each crystal in the slab changed the resistance by at most 0.5%. As a second code, SIESTA with TBtrans repeated 21 of our smaller general boundaries and faults in PBEsol, on the same structures and by the same formula. Of those, 9 had guests, and all were drawn at random. Our DFT code's whole resistance differed from SIESTA's by a median 0.9%, and by at most 19%.", "lab_check": "We found no usable measurement of what a known amount of an impurity adds to a boundary's resistance. On elemental metals' clean boundaries this method missed its lab check, as in earlier studies, since real polycrystals resisted up to several times as much. These energies haven't been compared with measurements.", "geometry": {"chosen": "At random, from the boundaries with unlike planes on the two sides that fit a small periodic cell, are turned by over 15° and lie over 10° from a symmetric one. It stands for a general boundary, but isn't a draw from a real film's.", "lower grain": {"plane": "(8 -9 1 5)", "along_x": "[0 -1 1 -2]"}, "upper grain": {"plane": "(4 -3 -1 -15)", "along_x": "[-2 -5 7 0]"}, "disorientation_deg": 86, "that_smallest_equivalent_rotation's_axis_from_the_boundary's_normal_deg": 52, "largest_strain_of_either_grain_in_the_plane_percent": 0.14, "r²SCAN_lattice_constants_A": [2.704, 2.704, 4.262]}, "guests_per_nm2": 0.97, "segregation_energy_eV": {"r²SCAN": -0.37, "PBEsol": -0.35, "RPBE": -0.33}, "resistance": {"r²SCAN": {"specific_resistance_fOhm_m2": 0.831, "conductance_per_fOhm_m2": 0.694, "perfect_crystal's_ballistic_conductance_per_fOhm_m2": {"lower grain": 1.53, "upper grain": 1.76}, "percent_of_channels_reflected": {"lower grain": 54.8, "upper grain": 60.6}, "percent_that_must_reflect_for_want_of_a_channel_at_the_same_wavevector_of_this_cell": {"lower grain": 0.0, "upper grain": 13.0}, "change_in_the_resistance_on_every_other_k_point_percent": 0.6}, "PBEsol": {"specific_resistance_fOhm_m2": 0.833, "conductance_per_fOhm_m2": 0.6916, "perfect_crystal's_ballistic_conductance_per_fOhm_m2": {"lower grain": 1.53, "upper grain": 1.75}, "percent_of_channels_reflected": {"lower grain": 54.7, "upper grain": 60.5}, "percent_that_must_reflect_for_want_of_a_channel_at_the_same_wavevector_of_this_cell": {"lower grain": 0.0, "upper grain": 13.0}, "change_in_the_resistance_on_every_other_k_point_percent": 0.5}, "LAK": {"specific_resistance_fOhm_m2": 0.839, "conductance_per_fOhm_m2": 0.6912, "perfect_crystal's_ballistic_conductance_per_fOhm_m2": {"lower grain": 1.54, "upper grain": 1.77}, "percent_of_channels_reflected": {"lower grain": 55.0, "upper grain": 60.9}, "percent_that_must_reflect_for_want_of_a_channel_at_the_same_wavevector_of_this_cell": {"lower grain": 0.0, "upper grain": 13.0}, "change_in_the_resistance_on_every_other_k_point_percent": 0.6}}, "its_range_across_methods_as_percent_of_their_mean": 0.9, "resistivity_that_one_such_boundary_across_a_line_every_10_nm_would_add_uOhm_cm": {"r²SCAN": 8.31, "PBEsol": 8.33, "LAK": 8.39}, "the_clean_boundary": {"r²SCAN_energy_J_m2": 2.27, "specific_resistance_fOhm_m2": {"r²SCAN": 0.814, "PBEsol": 0.816, "LAK": 0.822}}, "added_resistance": {"fOhm_m2": {"r²SCAN": 0.017, "PBEsol": 0.018, "LAK": 0.017}, "as_percent_of_the_clean": {"r²SCAN": 2.1, "PBEsol": 2.2, "LAK": 2.0}, "agreement": "Every method has the resistance rise.", "fOhm_m2_on_every_other_k_point": {"r²SCAN": 0.016, "PBEsol": 0.016, "LAK": 0.015}}, "the_boundary": {"about": "In r²SCAN, against the perfect crystal with as many atoms. An atom is disturbed if its dozen or so nearest neighbours lie, as a root mean square, over 0.26 Å from their places on either side. Those counts, the distances and the holes are of the host's atoms alone. A guest's neighbours reach to 1.25 times its shortest bond to another element, allowing for the atoms' sizes.", "guests": [{"height_over_the_boundary's_plane_A": -2.4, "neighbours_A": [["Ru", 1.95], ["Ru", 1.96], ["Ru", 2.0], ["Ru", 2.02], ["Ru", 2.03], ["Ru", 2.17]], "Voronoi_volume_A3": 8.3, "Bader_charge_e": -0.89}], "the_guest_in_the_bulk": {"sort": "an added atom", "neighbours_A": [["Ru", 2.0], ["Ru", 2.0], ["Ru", 2.0], ["Ru", 2.0], ["Ru", 2.0], ["Ru", 2.0]], "Voronoi_volume_A3": 8.0, "Bader_charge_e": -0.9}, "farthest_that_a_host_atom_moved_A": 0.35, "with_the_guests": {"repeat's_area_A2": 103.6, "excess_volume_A3_per_A2": 0.37, "disturbed_atoms_per_nm2": 40.6, "thickness_of_their_layer_A": 6.7, "change_in_pairs_within_3.24_A_per_nm2": {"Ru–Ru": -20.3}, "shortest_distances_A": {"Ru–Ru": {"here": 2.37, "in_the_bulk": 2.64}}, "roomiest_hole's_distance_to_its_atoms_A": {"here": 2.12, "in_the_bulk": 1.89}}, "clean": {"repeat's_area_A2": 103.6, "excess_volume_A3_per_A2": 0.33, "disturbed_atoms_per_nm2": 38.6, "thickness_of_their_layer_A": 6.7, "change_in_pairs_within_3.24_A_per_nm2": {"Ru–Ru": -19.3}, "shortest_distances_A": {"Ru–Ru": {"here": 2.38, "in_the_bulk": 2.64}}, "roomiest_hole's_distance_to_its_atoms_A": {"here": 2.19, "in_the_bulk": 1.89}}}, "structure": {"repeat_in_the_plane_A": [[9.7382, 0.0, 0.0], [0.3638, 10.6345, 0.0]], "lower_crystal": {"fills_the_heights_below_A": -0.13, "vectors_A": [[9.7382, 0.0, 0.0], [0.3638, 10.6345, 0.0], [1.1266, -2.4437, 0.2608]], "atoms_A": [["Ru", 5.617, 1.09, -0.022], ["Ru", 4.123, 0.629, 2.108]]}, "atoms_between_A": [["Ru", 5.618, 1.091, -0.018], ["Ru", 4.484, 9.544, 0.018], ["Ru", 7.106, 9.279, 0.233], ["Ru", 5.616, 7.103, 0.281], ["Ru", 8.235, 6.833, 0.505], ["Ru", 6.734, 4.659, 0.545], ["Ru", 9.355, 4.391, 0.761], ["Ru", 7.858, 2.216, 0.806], ["Ru", 0.749, 1.955, 1.027], ["Ru", 9.351, 10.403, 1.06], ["Ru", 2.241, 10.135, 1.293], ["Ru", 0.747, 7.958, 1.315], ["Ru", 3.367, 7.695, 1.531], ["Ru", 1.871, 5.517, 1.581], ["Ru", 4.504, 5.26, 1.813], ["Ru", 3.004, 3.074, 1.862], ["Ru", 5.619, 2.811, 2.055], ["Ru", 4.127, 0.635, 2.123], ["Ru", 6.743, 0.366, 2.313], ["Ru", 5.615, 8.829, 2.371], ["Ru", 8.234, 8.547, 2.579], ["Ru", 6.75, 6.379, 2.633], ["Ru", 9.361, 6.108, 2.833], ["Ru", 7.871, 3.924, 2.908], ["Ru", 0.77, 3.678, 3.124], ["Ru", 8.989, 1.489, 3.145], ["Ru", 1.873, 1.215, 3.329], ["Ru", 0.75, 9.68, 3.426], ["Ru", 3.383, 9.42, 3.647], ["Ru", 1.866, 7.256, 3.67], ["Ru", 4.505, 6.979, 3.861], ["Ru", 2.991, 4.83, 3.94], ["Ru", 5.623, 4.539, 4.154], ["Ru", 4.103, 2.343, 4.174], ["Ru", 6.723, 2.067, 4.417], ["Ru", 5.6, 10.498, 4.488], ["Ru", 8.21, 10.286, 4.647], ["Ru", 6.742, 8.103, 4.756], ["Ru", 9.363, 7.828, 4.918], ["Ru", 7.884, 5.645, 4.987], ["Ru", 0.774, 5.402, 5.228], ["Ru", 8.978, 3.251, 5.236], ["Ru", 0.379, 0.768, 5.398], ["Ru", 1.785, 3.012, 5.502], ["Ru", 1.876, 8.945, 5.764], ["Ru", 2.988, 0.379, 5.766], ["Ru", 3.033, 6.539, 5.955], ["Ru", 4.522, 8.701, 6.085], ["Ru", 5.635, 6.283, 6.2], ["C", 3.467, 2.221, 6.244], ["Ru", 4.15, 4.128, 6.31], ["Ru", 6.806, 3.745, 6.503], ["Ru", 7.901, 1.364, 6.631], ["Ru", 5.302, 1.541, 6.735], ["Ru", 9.325, 9.531, 6.86], ["Ru", 6.727, 9.853, 6.886], ["Ru", 7.885, 7.35, 7.077], ["Ru", 0.839, 7.171, 7.275], ["Ru", 9.035, 4.98, 7.37], ["Ru", 1.895, 4.721, 7.555], ["Ru", 0.355, 1.254, 7.901], ["Ru", 2.966, 2.299, 8.13], ["Ru", 4.077, 5.801, 8.202], ["Ru", 4.011, 10.137, 8.247], ["Ru", 6.66, 5.428, 8.406], ["Ru", 1.414, 9.55, 8.558], ["Ru", 5.689, 8.076, 8.577], ["Ru", 5.279, 3.405, 8.685], ["Ru", 6.774, 1.029, 8.861], ["Ru", 8.075, 3.128, 8.876], ["Ru", 8.189, 9.043, 9.017], ["Ru", 0.844, 3.236, 9.216], ["Ru", 3.128, 7.863, 9.338], ["Ru", 0.45, 7.31, 9.702], ["Ru", 4.545, 1.356, 9.94], ["Ru", 7.704, 6.773, 10.047], ["Ru", 2.001, 0.825, 10.059], ["Ru", 9.123, 0.274, 10.317], ["Ru", 2.366, 5.426, 10.389], ["Ru", 5.057, 6.032, 10.391], ["Ru", 9.441, 4.967, 10.633], ["Ru", 6.841, 10.236, 10.793], ["Ru", 4.26, 9.622, 10.87], ["Ru", 6.848, 4.214, 10.9], ["Ru", 1.617, 9.108, 11.117], ["Ru", 4.234, 3.668, 11.208], ["Ru", 1.688, 3.101, 11.502], ["Ru", 8.783, 8.584, 11.509], ["Ru", 8.722, 2.524, 11.625], ["Ru", 6.118, 7.927, 11.715], ["Ru", 3.47, 7.315, 11.925], ["Ru", 6.14, 1.907, 11.969], ["Ru", 0.888, 6.708, 12.201], ["Ru", 3.48, 1.266, 12.24], ["Ru", 0.865, 0.712, 12.469], ["Ru", 7.98, 6.106, 12.497], ["Ru", 8.001, 0.143, 12.766], ["Ru", 5.361, 5.487, 12.813], ["Ru", 2.754, 4.921, 12.957], ["Ru", 5.699, 10.123, 13.063], ["Ru", 9.858, 4.32, 13.189], ["Ru", 3.11, 9.559, 13.274], ["Ru", 7.251, 3.724, 13.474], ["Ru", 0.509, 8.962, 13.587], ["Ru", 4.619, 3.127, 13.75], ["Ru", 7.612, 8.355, 13.825], ["Ru", 1.996, 2.534, 14.056], ["Ru", 4.985, 7.753, 14.079], ["Ru", 9.122, 1.963, 14.297], ["Ru", 2.368, 7.153, 14.319], ["Ru", 6.496, 1.355, 14.536], ["Ru", 9.494, 6.559, 14.558], ["Ru", 3.866, 0.763, 14.833], ["Ru", 6.868, 5.97, 14.856], ["Ru", 1.245, 0.172, 15.062], ["Ru", 4.234, 5.37, 15.142], ["Ru", 8.736, 10.206, 15.342], ["Ru", 1.621, 4.786, 15.35]], "upper_crystal": {"fills_the_heights_above_A": 15.485, "vectors_A": [[-9.7382, 0.0, 0.0], [-0.3638, -10.6345, 0.0], [-2.6212, -0.5951, 0.2604]], "atoms_A": [["Ru", 1.622, 4.785, 15.376], ["Ru", 1.999, 2.543, 14.031]]}}, "run_times": ["relaxations of the guest in the boundary's holes, on the learned potential PET-MAD (234 atoms): 851 s on 32 vCPUs (AMD EPYC).", "r²SCAN relaxation of the boundary with its guest, in our DFT code (234 atoms): 25 s on one H200.", "r²SCAN single points of the grains' perfect crystals, in our DFT code, 2 runs (2 atoms): 8 to 21 s each on one H200.", "r²SCAN relaxation of the clean boundary, in our DFT code (232 atoms): 12 s on one H200.", "relaxations of the guest in the perfect crystal's holes, on the learned potential PET-MAD (145 atoms): 63 s on 16 vCPUs (Intel Xeon).", "r²SCAN relaxation of the guest in the perfect crystal, in our DFT code, 3 runs (144 to 145 atoms): 190 to 307 s each on 16 vCPUs (AMD EPYC).", "r²SCAN single point of the perfect supercell, in our DFT code (144 atoms): 56 s on 16 vCPUs (AMD EPYC).", "r²SCAN single point of the guest in the perfect crystal, in our DFT code (145 atoms): 96 s on one H200.", "r²SCAN single point of the perfect supercell, in our DFT code (144 atoms): 72 s on one H200.", "PBEsol relaxation of the bulk, in our DFT code (2 atoms): 8 s on 16 vCPUs (AMD EPYC).", "PBEsol single point of the guest in the perfect crystal, in our DFT code (145 atoms): 54 s on one H200.", "PBEsol single point of the perfect supercell, in our DFT code (144 atoms): 40 s on one H200.", "RPBE relaxation of the bulk, in our DFT code (2 atoms): 9 s on 16 vCPUs (AMD EPYC).", "RPBE single point of the guest in the perfect crystal, in our DFT code (145 atoms): 67 s on one H200.", "RPBE single point of the perfect supercell, in our DFT code (144 atoms): 44 s on one H200.", "r²SCAN single point of the bicrystal with its guests, in our DFT code (234 atoms): 204 s on one H200.", "PBEsol single point of the bicrystal with its guests, in our DFT code (234 atoms): 112 s on one H200.", "PBEsol single points of the grains' perfect crystals, in our DFT code (2 atoms): 9 s on one H200.", "RPBE single point of the bicrystal with its guests, in our DFT code (234 atoms): 51 s on one H200.", "RPBE single points of the grains' perfect crystals, in our DFT code (2 atoms): 10 s on one H200.", "r²SCAN single point of the bicrystal, in our DFT code (232 atoms): 176 s on one H200.", "PBEsol single point of the bicrystal, in our DFT code (232 atoms): 81 s on one H200.", "RPBE single point of the bicrystal, in our DFT code (232 atoms): 50 s on one H200.", "r²SCAN transmission in our DFT code, 2 runs (349 to 350 atoms): 325 to 332 s each on one H200.", "PBEsol transmission in our DFT code, 2 runs (349 to 350 atoms): 302 to 314 s each on one H200.", "LAK transmission in our DFT code, 2 runs (349 to 350 atoms): 375 to 380 s each on one H200.", "r²SCAN relaxation of the boundary with its guests taken out again, in our DFT code (232 atoms): 25 s on one H200."]}